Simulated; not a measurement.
{"formula": "Ti6InAl", "space_group": "P-6m2", "property": "orbital make-up of the electronic states", "method": {"name": "r²SCAN, with Löwdin's projections of the states", "program": "our DFT code", "known_error": "In our tests on 61 crystals, our DFT code and VASP agreed within 0.05 eV on a centre and 1 point on a share nine times in ten, but another choice of orbitals often changes a share by 10 to 60% of itself, and typically moves a centre by 0.1 eV, or by 0.3 for an early metal's d and 0.7 for a metal's p."}, "notes": ["Our DFT code projects the states on free atoms' orbitals, made orthogonal by Löwdin's method, and our own script averages over energy, so counts and shares are approximate.", "A shell's centre is the mean energy of the middle 80% of its filled states, over all its element's atoms, and its marks are the means around their 10% and 90% points. Its count includes its share of the bonds, so a formally empty shell has one too.", "Energies are from the Fermi level, and states are counted down to −17 eV. A shell may have gaps between its marks, so its centre is a mean and needn't be a level. Weight in a distant band can pull a mark far out, and the centre too.", "Densities of states are of both spins, and are converged to about 5%, except beside narrow peaks and in dips. Those at the Fermi level are averaged over about 0.1 eV, so beside a steep edge they take in its tail.", "The rest of the states lies in shells that aren't named, such as most elements' outer s, or in no orbital, as between the atoms. Most metals' empty p shells aren't projected on, so their neighbours' counts and shares take in part of that weight.", "These states are calculated without spin–orbit coupling, which would split In 5p."], "values": {"filled_shells": {"Ti 3d": {"electrons_per_atom": 2.9, "centre_eV": -1.16, "lower_mark_eV": -3.0, "upper_mark_eV": -0.3}, "In 5s": {"electrons_per_atom": 1.2, "centre_eV": -6.39, "lower_mark_eV": -7.5, "upper_mark_eV": -3.7}, "In 5p": {"electrons_per_atom": 2.7, "centre_eV": -2.48, "lower_mark_eV": -4.5, "upper_mark_eV": -1.0}, "Al 3p": {"electrons_per_atom": 2.7, "centre_eV": -2.24, "lower_mark_eV": -4.2, "upper_mark_eV": -0.8}}, "states_at_the_fermi_level_per_eV_per_atom": 0.42, "mean_states_per_eV_per_atom_in_ranges_from_the_fermi_level": {"−1.5 to 0 eV": 1.1, "−0.3 to 0 eV": 1.15, "0 to 0.3 eV": 0.47, "0 to 1.5 eV": 1.07}, "shares_at_the_fermi_level_percent": {"Ti 3d": 88, "Al 3p": 3, "In 5p": 3, "the rest": 6}, "states_at_the_fermi_level_per_eV_per_atom_of_its_element": {"Ti 3d": 0.5, "In 5s": 0.005, "In 5p": 0.089, "Al 3p": 0.096}}, "structure": {"cell": {"a": 5.827, "c": 4.731}, "sites": [["Ti", "3j", 0.4971, 0.5029, 0], ["Ti", "3k", 0.8325, 0.1675, 0.5], ["In", "1a", 0, 0, 0], ["Al", "1d", "1/3", "2/3", 0.5]], "relaxed_in": "r²SCAN", "starting_structure": "a calculated one from the Open Quantum Materials Database"}, "ground_state": {"method": "r²SCAN", "program": "our DFT code", "energy_above_hull_meV_per_atom": 16, "magnetic_order": "ferrimagnetic"}, "notes_on_the_results": {"notes": ["Within 1.5 eV of the Fermi level the density of states, per eV and atom and averaged over about 0.1 eV, is highest (2.01) at +0.80 eV. It stays above half of that from +0.28 to +0.97 eV. Within 1.5 eV of the Fermi level it is lowest (0.36) at +0.10 eV.", "The remaining notes are on the crystal's structure and ground state.", "Its opposed Ti moments are equal, as in an antiferromagnet, and it counts as ferrimagnetic only because no symmetry relates their sites. Only some starts reach its moments, and DFT often gives such a metal moments that the real one lacks, so this one's may not be real."]}, "run_times": {"this_property": ["Our DFT code, r²SCAN single point with density of states (8 atoms, 392 k-points, 2,366-point k-mesh for the density of states, spin-polarised): 41 s on 16 vCPUs (AMD EPYC)."]}}